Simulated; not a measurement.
{"formula": "Zn2BeO3", "space_group": "Imm2", "property": "effective masses", "method": {"name": "r²SCAN without spin–orbit coupling or phonons, as the bare bands' conductivity masses, averaged over each edge's carriers at 300 K", "program": "The DFT code and BoltzTraP2 26.3.1", "known_error": "In our tests against HSE06 with spin–orbit coupling, r²SCAN's mean masses were 8% off for the electrons of 12 semiconductors and 13% off for the holes of nine, which were mostly too light."}, "notes": ["A carrier's mass is the harmonic mean over directions.", "The distance to the next band is the least at one k-point, among the states within 0.1 eV of the edge.", "The remaining notes are on the crystal's structure and ground state.", "The gap of an oxide of Zn, Cd, In or tetravalent Sn in r²SCAN is often half the real one."], "structure": {"cell": {"a": 2.985, "b": 9.104, "c": 4.371}, "sites": [["Zn", "4d", 0, 0.3382, 0], ["Be", "2a", 0, 0, 0.0028], ["O", "2b", 0, 0.5, 0.298], ["O", "4d", 0, 0.1483, 0.2114]], "relaxed_in": "r²SCAN", "starting_structure": "a calculated one from the Alexandria database"}, "values": {"electron_mass_mₑ": 0.32, "electron_masses_by_direction_mₑ": {"along b": 0.32, "along c": 0.32, "along a": 0.33}, "electron_density_of_states_mass_mₑ": 0.31, "effective_density_of_conduction_states_at_300_K_per_cm3": 4.4e+18, "conduction_bottom_at": "Γ", "distance_to_the_next_conduction_band_eV": "over 5", "hole_mass_mₑ": 1.3, "hole_masses_by_direction_mₑ": {"along a": 0.57, "along c": 2.1, "along b": 17}, "hole_density_of_states_mass_mₑ": 2.3, "effective_density_of_valence_states_at_300_K_per_cm3": 8.8e+19, "valence_top_at": "Γ", "distance_to_the_next_valence_band_eV": 0.11}, "ground_state": {"method": "r²SCAN", "program": "dft", "energy_above_hull_meV_per_atom": 64, "magnetic_order": "none"}, "notes_on_the_results": {"notes": ["Electrons, whose edge lies at Γ: 0.32 mₑ along b, 0.32 along c and 0.33 along a, with a harmonic mean of 0.32. Their density-of-states mass, with all bands and valleys, is 0.31 mₑ. At the edge's own wavevector, the next band lies 5.65 eV higher. Among the states within 0.1 eV of the edge, that vertical distance falls to about 5.41 eV."]}, "run_times": {"this_property": ["r²SCAN single point with band energies, 5 runs (6 atoms, 144 k-points): from 7 s (bands at 320 k-points) to 12 s (bands at 257 k-points) on 4 vCPUs (AMD EPYC), summing to 42 s.", "BoltzTraP2, band interpolation and Boltzmann transport (6 atoms, 4 bands, 645 irreducible k-points): 12 s on 4 vCPUs (Intel Xeon).", "Together these used 3.6 vCPU-minutes."]}}